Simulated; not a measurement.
{"formula": "HfCu3", "space_group": "Pmmn", "property": "orbital make-up of the electronic states", "method": {"name": "r²SCAN, with Löwdin's projections of the states", "program": "our DFT code", "known_error": "In our tests on 61 crystals, our DFT code and VASP agreed within 0.05 eV on a centre and 1 point on a share nine times in ten, but another choice of orbitals often changes a share by 10 to 60% of itself, and typically moves a centre by 0.1 eV, or by 0.3 for an early metal's d and 0.7 for a metal's p."}, "notes": ["Our DFT code projects the states on free atoms' orbitals, made orthogonal by Löwdin's method, and our own script averages over energy, so counts and shares are approximate.", "A shell's centre is the mean energy of the middle 80% of its filled states, over all its element's atoms, and its marks are the means around their 10% and 90% points. Its count includes its share of the bonds, so a formally empty shell has one too.", "Energies are from the Fermi level, and states are counted down to −12 eV, or −17 for Hf 5d. A shell may have gaps between its marks, so its centre is a mean and needn't be a level. Weight in a distant band can pull a mark far out, and the centre too.", "Densities of states are of both spins, and are converged to about 5%, except beside narrow peaks and in dips. Those at the Fermi level are averaged over about 0.1 eV, so beside a steep edge they take in its tail.", "The rest of the states lies in shells that aren't named, such as most elements' outer s, or in no orbital, as between the atoms. Most metals' empty p shells aren't projected on, so their neighbours' counts and shares take in part of that weight.", "These states are calculated without spin–orbit coupling, which would split Hf 5d."], "caution": "The crystal's structure or ground state is in some doubt; see the notes after the results.", "structure": {"origin_choice": 2, "cell": {"a": 4.399, "b": 5.58, "c": 4.521}, "sites": [["Hf", "2a", 0.25, 0.25, 0.1539], ["Cu", "2b", 0.25, 0.75, 0.1928], ["Cu", "4e", 0.25, 0.5078, 0.6594]], "relaxed_in": "r²SCAN", "starting_structure": "a calculated one from the Alexandria database"}, "values": {"filled_shells": {"Hf 5d": {"electrons_per_atom": 3.4, "centre_eV": -2.75, "lower_mark_eV": -5.4, "upper_mark_eV": -0.4}, "Cu 3d": {"electrons_per_atom": 9.7, "centre_eV": -3.46, "lower_mark_eV": -4.6, "upper_mark_eV": -2.4}}, "states_at_the_fermi_level_per_eV_per_atom": 0.49, "mean_states_per_eV_per_atom_in_ranges_from_the_fermi_level": {"−1.5 to 0 eV": 0.48, "−0.3 to 0 eV": 0.48, "0 to 0.3 eV": 0.42, "0 to 1.5 eV": 0.37}, "shares_at_the_fermi_level_percent": {"Hf 5d": 56, "Cu 3d": 17, "the rest": 27}, "states_at_the_fermi_level_per_eV_per_atom_of_its_element": {"Hf 5d": 1.1, "Cu 3d": 0.11}}, "ground_state": {"method": "r²SCAN", "program": "our DFT code", "energy_above_hull_meV_per_atom": 35, "magnetic_order": "none"}, "notes_on_the_results": {"notes": ["Within 1.5 eV of the Fermi level the density of states, per eV and atom and averaged over about 0.1 eV, is highest (0.55) at +1.35 eV. Within 1.5 eV of the Fermi level it is lowest (0.27) at +0.70 eV.", "The remaining notes are on the crystal's structure and ground state.", "Learned potentials relaxed some other structures of this formula and put them higher, and DFT didn't calculate them, so one may still be lower."]}, "run_times": {"this_property": ["Our DFT code, r²SCAN single point with density of states (8 atoms, 448 k-points, 2,700-point k-mesh for the density of states): 20 s on 16 vCPUs (AMD EPYC)."]}}